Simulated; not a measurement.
{"formula": "MnPd5As", "space_group": "P4/mmm", "property": "magnetic ground state among collinear orders", "method": {"name": "r²SCAN", "program": "dft", "known_error": "On metals of V to Ni other than oxides and halides in our tests, it told rightly whether a magnet has a net moment or is an antiferromagnet in 82 of 96, made strong magnets' net moments 14% too large on average, and gave moments to 13 of 22 that have no magnetic order. Its competing phases and elements may have used any of our builds. Put on one zero, their energies agreed within 0.13 meV per atom in nine of ten, but about one magnetic run in fifty ended in another state."}, "notes": ["The moments are spins alone, and a site's is that within a sphere whose radius is about 0.4 of its atom's shortest bond.", "A label such as Pd1 counts that element's sites, in the structure's order.", "The polarisation is averaged over about 0.1 eV.", "Moments that are too large can reverse the polarisation's sign, as they do in iron.", "In our tests r²SCAN made most magnetic metals' net moments too large, a few by over half. A weak moment can be several times too large, and even a large one may not be real."], "caution": "Some of these results are doubtful; see the notes after them.", "values": {"magnetic_order": "ferromagnetic", "kind_of_order_is_decided_in_this_method": true, "net_moment_μB_per_formula_unit": 4.59, "magnetisation_T": 0.49, "site_moments_μB": {"Mn": 4.26, "Pd1": 0.13, "Pd2": 0.06}, "spin_polarisation_at_fermi_level_percent": 35, "list_of_orders": [{"order": "parallel spins", "energy_meV_per_magnetic_atom": 0}, {"order": "spins opposed in none of the Mn–Mn pairs at 3.96 Å and half at 6.94 Å", "energy_meV_per_magnetic_atom": 11.7}, {"order": "spins opposed in none of the Mn–Mn pairs at 3.96 Å and all at 6.94 Å", "energy_meV_per_magnetic_atom": 21}, {"order": "spins opposed in half of the Mn–Mn pairs at 3.96 Å and all at 6.94 Å", "energy_meV_per_magnetic_atom": 24}, {"order": "spins opposed in all of the Mn–Mn pairs at 3.96 Å and none at 6.94 Å", "energy_meV_per_magnetic_atom": 50}]}, "structure": {"cell": {"a": 3.963, "c": 6.94}, "sites": [["Mn", "1a", 0, 0, 0], ["Pd", "1c", 0.5, 0.5, 0], ["Pd", "4i", 0, 0.5, 0.2822], ["As", "1d", 0.5, 0.5, 0.5]], "relaxed_in": "r²SCAN", "starting_structure": "a calculated one, made by putting other elements into a structure from the Materials Project or the Crystallography Open Database and relaxing it with the learned potential PET-OMat"}, "ground_state": {"method": "r²SCAN", "program": "dft", "energy_above_hull_meV_per_atom": 0}, "notes_on_the_results": {"notes": ["By their coarse meshes of k-points, the list's energies can be several meV off.", "This is the lowest state found from seven collinear starts. The list's distances and energies, per Mn, are from rougher runs with fewer k-points, on the structure relaxed from parallel spins. With the full k-points, and relaxed only where that promised a gain, the best other state of short period (spins opposed in none of the pairs at 3.96 Å and all at 6.94 Å) lies 23 meV per Mn higher. An order that turns over less often, as with two layers up and two down, or unevenly, as with one spin in four, lies closer to parallel spins, at +16.8 meV per Mn with the full k-points, but isn't counted as the best other state. The list leaves out further states, from +47 up."]}}